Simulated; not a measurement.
{"material": "AlN with B on 4.17% of the cation sites, as a (0001) film at -2% biaxial strain", "series": ["AlN with 2 B on cation sites, in a cell of 48 formula units, as a film: the strain changes", "AlN with n B on cation sites, in a cell of 48 formula units, as a film at -2% strain: the number n changes"], "method": "Plane-wave PAW DFT in our DFT code, with static nuclei, in a neutral periodic cell of 48 formula units, Al46B2N48. Structures were searched with the learned potential PET-MAD, which also proposed the steps, and relaxed on r²SCAN+rVV10's forces at the k-point (¼, ¼, ¼). Values in r²SCAN, PBEsol and LDA are each relaxed again in that functional, on its own lattice, and HSE06's are single points on the r²SCAN+rVV10 structures. Energies, gaps and charges are taken on four k-points that include Γ, after a search for lower electronic states, which also tries spin in the main method, and in the others if the gap is narrow. A gap is between the last filled and the first empty level there, a defect's included. The smooth cutoff is centred at 570 eV, or 510 eV in HSE06. The film is a bulk cell with no surfaces, whose plane is held at this strain from the same composition's stress-free wurtzite phase (positive is tensile). Its height is free. The cations are in one fixed quasi-random arrangement. VASP 6.6.1 repeated the r²SCAN+rVV10 points at (¼, ¼, ¼) and 600 eV. Coordinations are Hoppe's effective ones, with their weighted bond lengths. The dopants' and vacancies' sites aren't searched again in the reversed state, so it can differ in energy. Uniform reversal is a climbing elastic band on which the columns of atoms along c are held in step. The atoms are otherwise free. A barrier is its top over the starting state. That top wasn't tested for a second unstable direction, so a lower way may lie beside it. The polarisation is half the charge that a reversal moves along c, by Berry phases. Those phases, and the images' and the reversed state's energies, are at (¼, ¼, ¼). The steepest slope is the field along c at which the band's own path would run downhill throughout. Nothing is relaxed in a field, so it only estimates the intrinsic coercive field. Real films switch by nuclei and moving walls, at lower fields. The free path holds no atoms, and its barrier depends on the cell's size. It was searched with PET-MAD, on which its way between the saddles rests. The other methods have only the saddle that is highest in the main one.", "known_errors": ["The checks against measurements give mean differences, for r²SCAN+rVV10 unless another method is named. Our marks were set beforehand. A value's is in brackets, and changes between compositions or stresses have to be within 50% of their size, with 80% going the right way.", "The polarisation, against the remanent one of AlScN, AlBN, AlYN, AlGdN, GaScN and ZnMgO films: 7% off on 15 values (mark 10%); the changes are 37% off; 6 of 6 go the right way. This met our marks.", "The steepest slope of a uniform reversal's energy against its polarisation, in stress-free cells, against alloy films' coercive fields: 4.0 times as large on 9 values (mark 50%). This missed our marks. In clamped AlScN it's 6 times. Films switch by nuclei and moving walls.", "That slope's relative changes, against those of coercive fields: the changes are 39% off; 12 of 14 go the right way. This met our marks.", "Barriers have no measured values. Other dopants weren't checked, nor the effects of vacancies.", "VASP's r²SCAN+rVV10 differs by 1% on 6 barriers (of 228 meV per formula unit on average).", "In undoped crystals, on 24 barriers (of 409 meV per formula unit on average), the differences from the RPA are 3% for r²SCAN+rVV10, 4% for r²SCAN, 8% for PBEsol, 4% for LDA and 2% for HSE06.", "The free path is searched twice, the second time harder, and the lower sound one is kept. ", "Our DFT code warns that the Berry phases' mesh is coarse, but 2×2×4 k-points changed 7 polarisations by 0.2% at most.", "Another quasi-random arrangement of the dopants changed 12 uniform barriers by 4% on average, and 19 meV per formula unit at most."], "starting_state": {"r²SCAN+rVV10": {"a_A": 3.021, "c_A": 4.993, "c_over_a": 1.653, "mean_u": 0.3762, "least_and_most_buckling_of_a_column_A": [0.59, 0.73], "volume_per_cation_site_A3": 19.73, "by_element": {"Al": {"coordination": 4.0, "bond_A": 1.867, "bader_charge_e": 2.5}, "B": {"coordination": 4.0, "bond_A": 1.648, "bader_charge_e": 2.21}, "N": {"coordination": 3.9, "bond_A": 1.85, "bader_charge_e": -2.49}}, "mean_stress_in_the_plane_GPa": -10.8}, "gap_eV": {"r²SCAN+rVV10": 5.26, "HSE06": 6.02}}, "uniform_reversal": {"by the layered hexagonal structure": {"motion": "Each buckled layer flattens, and buckles the other way.", "barrier_meV_per_formula_unit": {"r²SCAN+rVV10": 576.2, "r²SCAN": 573.7, "PBEsol": 542.1, "LDA": 560.1, "HSE06": 569.4, "r²SCAN+rVV10 in VASP": 577.8}, "polarisation_uC_per_cm2": {"r²SCAN+rVV10": 146.8, "r²SCAN": 146.4, "PBEsol": 145.9, "LDA": 148.4}, "steepest_slope_as_a_field_there_and_back_MV_per_cm": {"r²SCAN+rVV10": [47.0, 47.0], "r²SCAN": [47.3, 47.2], "PBEsol": [44.2, 44.2], "LDA": [46.0, 46.0]}, "reversed_state's_energy_meV_per_formula_unit": {"r²SCAN+rVV10": 0.0, "r²SCAN": 0.0, "PBEsol": 0.0, "LDA": 0.0}, "r²SCAN+rVV10": {"anions'_mean_travel_against_the_cations_A": 1.236, "effective_charge_of_an_anion_over_that_travel_e": -2.92, "images": {"charge_switched_uC_per_cm2": [0.0, 6.7, 18.3, 35.8, 63.2, 101.0, 146.7, 192.5, 230.4, 257.6, 275.2, 286.9, 293.5], "energy_meV_per_formula_unit": [0.0, 21.1, 78.8, 175.8, 330.8, 499.2, 576.5, 499.0, 330.6, 176.7, 79.0, 20.7, 0.0], "largest_force_left_eV_per_A": 0.04}}, "top": {"r²SCAN+rVV10": {"a_A": 3.021, "c_A": 4.644, "c_over_a": 1.537, "mean_u": 0.5, "least_and_most_buckling_of_a_column_A": [0.0, 0.0], "volume_per_cation_site_A3": 18.35, "by_element": {"Al": {"coordination": 3.3, "bond_A": 1.774, "bader_charge_e": 2.52}, "B": {"coordination": 3.0, "bond_A": 1.462, "bader_charge_e": 2.32}, "N": {"coordination": 3.1, "bond_A": 1.744, "bader_charge_e": -2.52}}, "mean_stress_in_the_plane_GPa": -45.8}, "gap_eV": {"r²SCAN+rVV10": 4.36, "HSE06": 5.05}}}}, "lowest_free_path_found": {"search": "PET-MAD relaxed 10 paths, towards 1 reversed state. The one that was kept, by its r²SCAN+rVV10 top, began as the route by the layered hexagonal structure, taken by single columns. It has 23 high summits in PET-MAD, of which r²SCAN+rVV10 refined 1.", "barrier_meV_per_formula_unit": {"r²SCAN+rVV10": 95.0, "r²SCAN": 90.8, "PBEsol": 92.8, "LDA": 96.8, "HSE06": 91.5, "r²SCAN+rVV10 in VASP": 95.6}, "r²SCAN+rVV10": {"barrier_eV_per_cell": 4.56, "barrier_over_the_lowest_uniform_one": 0.16, "columns_at_the_top": {"under a fifth of the way": 13, "on their way": 1, "over four fifths of the way": 10}}, "top": {"r²SCAN+rVV10": {"a_A": 3.021, "c_A": 5.089, "c_over_a": 1.685, "mean_u": 0.4841, "least_and_most_buckling_of_a_column_A": [-0.77, 0.77], "volume_per_cation_site_A3": 20.11, "by_element": {"Al": {"coordination": 3.9, "bond_A": 1.859, "bader_charge_e": 2.5}, "B": {"coordination": 4.0, "bond_A": 1.63, "bader_charge_e": 2.24}, "N": {"coordination": 3.8, "bond_A": 1.841, "bader_charge_e": -2.49}}, "mean_stress_in_the_plane_GPa": -11.9}, "gap_eV": {"r²SCAN+rVV10": 4.74, "HSE06": 5.46}}}, "changes": {"from": "AlN with B on 4.17% of the cation sites, as a (0001) film at 0% biaxial strain", "the barrier to uniform reversal by the layered hexagonal structure, in meV per formula unit": {"r²SCAN+rVV10": 149.9, "r²SCAN": 144.9, "PBEsol": 148.3, "LDA": 156.2, "HSE06": 147.3, "methods_agree_on_the_sign": "yes"}, "the barrier on the lowest free path found, in meV per formula unit": {"r²SCAN+rVV10": 7.3, "r²SCAN": 6.7, "PBEsol": 7.5, "LDA": 8.1, "HSE06": 6.9, "methods_agree_on_the_sign": "yes"}, "the polarisation that reverses by the layered hexagonal structure, in μC/cm²": {"r²SCAN+rVV10": 9.7, "r²SCAN": 9.6, "PBEsol": 10.0, "LDA": 10.2, "methods_agree_on_the_sign": "yes"}}, "r²SCAN+rVV10_structure_at_the_top_by_the_layered_hexagonal_structure": {"cell_A": [[9.062, 0.0, 0.0], [0.0, 10.464, 0.0], [0.0, 0.0, 9.288]], "fractional_positions": {"Al": "0.9955 0.0002 0.9726; 0.1635 0.2504 0.9739; 0.9961 0.1645 0.2322; 0.1674 0.4119 0.2253; 0.0083 0.9968 0.4652; 0.1743 0.2394 0.4642; 0.0001 0.1666 0.7050; 0.1673 0.4158 0.7127; 0.9999 0.5000 0.9831; 0.1661 0.7478 0.9834; 0.9917 0.6698 0.2230; 0.1695 0.9200 0.2040; 0.0039 0.5021 0.4559; 0.1725 0.7600 0.4545; 0.0045 0.6664 0.7155; 0.1682 0.9175 0.7350; 0.3346 0.9988 0.9710; 0.5034 0.2528 0.9743; 0.3375 0.1614 0.2023; 0.5077 0.4242 0.2245; 0.4923 0.2424 0.4636; 0.3328 0.1650 0.7374; 0.4966 0.4138 0.7138; 0.3334 0.5003 0.9844; 0.5022 0.7455 0.9501; 0.3446 0.6695 0.2262; 0.5046 0.9071 0.1991; 0.3338 0.4995 0.4553; 0.4954 0.7595 0.4890; 0.3291 0.6655 0.7129; 0.4978 0.9211 0.7380; 0.6709 0.0012 0.9752; 0.8327 0.2508 0.9754; 0.6662 0.1671 0.2328; 0.8257 0.4272 0.2240; 0.6554 0.9972 0.4619; 0.8326 0.2548 0.4628; 0.6666 0.1663 0.7037; 0.8365 0.4163 0.7142; 0.6672 0.5017 0.9507; 0.8318 0.7492 0.9532; 0.8275 0.9066 0.2336; 0.6625 0.5052 0.4858; 0.8305 0.7466 0.4841; 0.6654 0.6678 0.7171; 0.8339 0.9188 0.7047", "B": "0.3337 0.9990 0.4684; 0.6663 0.6677 0.2197", "N": "0.9964 0.9943 0.2289; 0.1685 0.2433 0.2247; 0.9982 0.1663 0.4646; 0.1689 0.4102 0.4644; 0.0020 0.9996 0.7089; 0.1679 0.2487 0.7134; 0.9984 0.1659 0.9726; 0.1665 0.4167 0.9736; 0.0018 0.5003 0.2235; 0.1682 0.7512 0.2231; 0.0037 0.6723 0.4592; 0.1928 0.9306 0.4666; 0.0016 0.5007 0.7155; 0.1671 0.7524 0.7147; 0.9980 0.6670 0.9793; 0.1611 0.9150 0.9724; 0.3400 0.9947 0.1840; 0.4998 0.2539 0.2246; 0.3346 0.1385 0.4667; 0.5002 0.4128 0.4635; 0.3319 0.0008 0.7556; 0.4981 0.2476 0.7133; 0.3343 0.1714 0.9730; 0.5019 0.4190 0.9748; 0.3332 0.5001 0.2217; 0.5272 0.7383 0.2204; 0.3352 0.6675 0.4603; 0.4728 0.9284 0.4677; 0.3331 0.5001 0.7180; 0.4929 0.7541 0.7188; 0.3346 0.6677 0.9788; 0.5071 0.9125 0.9693; 0.6649 0.9992 0.2278; 0.8311 0.2565 0.2237; 0.6668 0.1665 0.4664; 0.8315 0.4234 0.4634; 0.6654 0.9990 0.7094; 0.8335 0.2500 0.7146; 0.6669 0.1666 0.9701; 0.8321 0.4180 0.9748; 0.6654 0.5282 0.2214; 0.8072 0.7360 0.2215; 0.6600 0.6719 0.5041; 0.8318 0.9154 0.4650; 0.6657 0.4953 0.7151; 0.8389 0.7516 0.7157; 0.6681 0.6659 0.9325; 0.8329 0.9142 0.9734"}}, "run_times": ["one route's r²SCAN+rVV10 relaxations and elastic bands in our DFT code, with starts and steps from PET-MAD (96 atoms): 545 s on 8 vCPUs (AMD EPYC).", "a search for paths with PET-MAD, and its r²SCAN+rVV10 saddles in our DFT code, 2 runs (96 atoms): 3,378 to 4,790 s each on 16 vCPUs (AMD EPYC).", "r²SCAN+rVV10 single points in our DFT code, with a search for lower electronic states and Bader charges (96 atoms): 163 s on 16 vCPUs (Intel Xeon).", "the phases, bands and saddle relaxed again in r²SCAN, in our DFT code, with steps from PET-MAD (96 atoms): 454 s on 8 vCPUs (AMD EPYC).", "r²SCAN single points in our DFT code, with a search for lower electronic states (96 atoms): 31 s on 16 vCPUs (AMD EPYC).", "the phases, bands and saddle relaxed again in PBEsol, in our DFT code, with steps from PET-MAD (96 atoms): 418 s on 8 vCPUs (AMD EPYC).", "PBEsol single points in our DFT code, with a search for lower electronic states (96 atoms): 23 s on 16 vCPUs (AMD EPYC).", "the phases, bands and saddle relaxed again in LDA, in our DFT code, with steps from PET-MAD (96 atoms): 409 s on 8 vCPUs (AMD EPYC).", "LDA single points in our DFT code, with a search for lower electronic states (96 atoms): 24 s on 16 vCPUs (AMD EPYC).", "HSE06 single points in our DFT code, with a search for lower electronic states (96 atoms): 21 s on one H200.", "r²SCAN+rVV10 single points in our DFT code, with a search for lower electronic states and Berry phases (96 atoms): 54 s on 16 vCPUs (AMD EPYC).", "r²SCAN single points in our DFT code, with a search for lower electronic states and Berry phases (96 atoms): 79 s on 16 vCPUs (AMD EPYC).", "PBEsol single points in our DFT code, with a search for lower electronic states and Berry phases (96 atoms): 50 s on 16 vCPUs (AMD EPYC).", "LDA single points in our DFT code, with a search for lower electronic states and Berry phases (96 atoms): 53 s on 16 vCPUs (Intel Xeon)."]}